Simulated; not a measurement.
{"formula": "U2N2S", "space_group": "P-3m1", "property": "electric field gradients and quadrupole couplings", "method": {"name": "r²SCAN", "program": "dft", "known_error": "In our tests on 74 crystals, none a known magnet or with a U, 83 quadrupole couplings lay typically 10% from the measured ones, but small ones can be far off, and in four salts with nearly degenerate d orbitals Fe's Mössbauer splittings were mostly 1.6 to 3 times too large."}, "notes": ["The gradients are for atoms at rest. Vzz is the tensor's principal value of largest size. A coupling is the size of eQVzz/h, for the isotope's tabulated quadrupole moment Q (Stone, IAEA, INDC(NDS)-0833, 2021).", "Spin–orbit coupling is left out, which can move the gradients at and beside U. In our tests it moved some heavy elements' by next to nothing, and Bi's in Bi₂Se₃ by over half.", "The gradients are those of the magnetic state, whose order, uneven filling of the orbitals or slight distortion can give a site a gradient or an asymmetry that the structure's symmetry forbids. Where it makes a site's atoms differ, the largest is given. An NQR line leaves out the hyperfine field of that order, which would split it.", "The remaining notes are on the crystal's structure and ground state.", "A partly filled 5f shell has several states in r²SCAN, and a calculation can end in one that is up to 0.1 eV per atom above the lowest, with another gap and another ranking of the magnetic orders. In our tests, r²SCAN's volumes for metals with moments on uranium ran from 4% too small to 7% too large. In our tests against measurement, r²SCAN bound U₂N₃ too strongly, by 0.12 to 0.15 eV per atom, though it had UN's formation energy right.", "DFT can miss strong correlation in the 5f bands of uranium, so the real states at the Fermi level may be quite different.", "r²SCAN can give a metal moments that are too large, or that the real one lacks, and can choose the wrong order."], "caution": "Some of these results are doubtful; see the notes after them.", "values": {"sites": {"U": {"Vzz_1e21_V_per_m2": null}, "N": {"Vzz_1e21_V_per_m2": -0.29, "asymmetry": 0.0, "Vzz_axis": "along c (towards a neighbouring U)", "isotope": "14N", "quadrupole_coupling_size_MHz": 0.142, "highest_NQR_line_MHz": 0.106}, "S": {"Vzz_1e21_V_per_m2": 0.88, "asymmetry": 0.0, "isotope": "33S", "quadrupole_coupling_size_MHz": 1.48, "highest_NQR_line_MHz": 0.74}}}, "structure": {"cell": {"a": 3.812, "c": 6.742}, "sites": [["U", "2d", "1/3", "2/3", 0.2879], ["N", "2d", "1/3", "2/3", 0.6306], ["S", "1a", 0, 0, 0]], "relaxed_in": "r²SCAN", "starting_structure": "a calculated one from the Materials Project"}, "ground_state": {"method": "r²SCAN", "program": "dft", "energy_above_hull_meV_per_atom": 0, "magnetic_order": "antiferromagnetic"}, "notes_on_the_results": {"notes": ["In 10²¹ V/m², Vzz comes out as +14.7 (asymmetry 0.00) at U. That isn't given as a value, since the f shell may be partly filled, and this calculation can't be relied on for which of its orbitals are filled.", "By Löwdin's projections, N's p orbital along the axis of Vzz holds 1.33 electrons, and the two across it 1.31 each on average. These counts move charge from anions to cations, so they compare only between sites with like neighbours, and to about 0.03 electron. In our tests an imbalance of under 0.2 electron followed the gradient poorly.", "At S, a coarser mesh of k-points may change the gradient by up to a quarter, or by 0.04 × 10²¹ V/m² where it is small.", "The remaining notes are on the crystal's structure and ground state.", "The ground state's moments on uranium are the spins alone, without the orbital moments that spin–orbit coupling brings. The real moments on uranium, and their order, may be quite different, and in many such metals they vanish."]}, "run_times": {"this_property": ["r²SCAN single point with electric field gradients, 2 runs (10 atoms, spin-polarised): 33 s (1,445 k-points) and 46 s (2,646 k-points) on 16 vCPUs (AMD EPYC).", "r²SCAN single point (10 atoms, 676 k-points, spin-polarised): 18 s on 16 vCPUs (AMD EPYC).", "Together these used 26 vCPU-minutes."]}}